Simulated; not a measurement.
{"formula": "PtCd2Ga", "space_group": "P6_3/mmc", "property": "electric field gradients and quadrupole couplings", "method": {"name": "r²SCAN", "program": "dft", "known_error": "These runs use's own PAW data, which differ from the ground state's."}, "notes": ["The gradients are for atoms at rest. Vzz is the tensor's principal value of largest size. A coupling is the size of eQVzz/h, for the isotope's tabulated quadrupole moment Q (Stone, IAEA, INDC(NDS)-0833, 2021).", "Spin–orbit coupling is left out, which can move the gradients at and beside Pt. In our tests it moved some heavy elements' by next to nothing, and Bi's in Bi₂Se₃ by over half.", "We haven't compared a gradient at Pt with measurement, so the known error doesn't cover it."], "caution": "Some of these results are doubtful; see the notes after them.", "values": {"sites": {"Pt": {"Vzz_1e21_V_per_m2": -3.25, "asymmetry": 0.0, "Vzz_axis": "along c"}, "Cd": {"Vzz_1e21_V_per_m2": -3.76, "asymmetry": 0.0}, "Ga": {"Vzz_1e21_V_per_m2": 14.5, "asymmetry": 0.0, "isotope": "69Ga", "quadrupole_coupling_size_MHz": 59.9, "highest_NQR_line_MHz": 30.0}}}, "structure": {"cell": {"a": 4.386, "c": 8.903}, "sites": [["Pt", "2c", "1/3", "2/3", 0.25], ["Cd", "4f", "1/3", "2/3", 0.5765], ["Ga", "2b", 0, 0, 0.25]], "relaxed_in": "r²SCAN", "starting_structure": "a calculated one from the Alexandria database"}, "ground_state": {"method": "r²SCAN", "program": "dft", "energy_above_hull_meV_per_atom": 0, "magnetic_order": "none"}, "notes_on_the_results": {"notes": ["By Löwdin's projections in the DFT code, Pt's d orbitals hold 9.20 electrons, and dxy + dx²−y² − (dxz + dyz)/2 − dz² is −0.07, with z along the axis of Vzz. These counts move charge from anions to cations, so they compare only between sites with like neighbours, and to about 0.03 electron. A positive imbalance makes Vzz more positive, but uneven p orbitals, which aren't counted, often outweigh it.", "The gradient at Pt is what is left of large parts that cancel.", "At Cd and Ga, a coarser mesh of k-points may change the gradient by up to a quarter, or by 0.04 × 10²¹ V/m² where it is small."]}, "run_times": {"this_property": ["r²SCAN single point with electric field gradients (8 atoms, 3,249 k-points): 38 s on 4 vCPUs (Intel Xeon).", "r²SCAN single point with electric field gradients on a coarser k-mesh as a check (8 atoms, 1,575 k-points): 55 s on 4 vCPUs (Intel Xeon).", "r²SCAN single point (8 atoms, 726 k-points): 25 s on 4 vCPUs (Intel Xeon).", "Together these used 7.9 vCPU-minutes."]}}